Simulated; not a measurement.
{"formula": "Bi4Ti3O12", "space_group": "I4/mmm", "property": "Seebeck coefficient against doping and temperature", "of": {"carriers": "holes"}, "method": {"name": "Boltzmann equation at a constant relaxation time, on HSE06's bands with spin–orbit coupling, as our own script fitted them to its levels and r²SCAN's", "program": "The DFT code and BoltzTraP2 26.3.1", "known_error": "In our only tests with gaps over 1 eV in r²SCAN, on three oxides and TiCoSb, whose gaps reach 2.2 eV, it fell short of all 14 measured coefficients, typically by a third. Our checks add no k-points between the lines that a note describes, so a value can occasionally be off by several times what they show, above all where many bands cross near an edge, as in a supercell."}, "notes": ["Each mass is that of one parabolic band with as many holes and the same conductivity or Seebeck coefficient.", "While one sign of carrier conducts, the coefficient depends on how the relaxation time changes with energy, and not on its length. The second set of values has scattering in proportion to the density of states, which in doped crystals missed measurements by more, nearly always falling short, and sometimes had the wrong sign.", "Doping only moves the Fermi level in the static crystal's bands, which is crude at 10²¹ per cm³. Phonon drag and polarons are left out, and whether the crystal can be so doped or so heated isn't calculated.", "The remaining notes are on the crystal's structure and ground state.", "The gap in r²SCAN is typically 20 to 30% too narrow, by our tests.", "With spin–orbit coupling a gap in r²SCAN is usually too narrow, so it needn't be nearer the real one than the gap without."], "caution": "Some of these results are doubtful; see the notes after them.", "structure": {"cell": {"a": 3.811, "c": 32.764}, "sites": [["Bi", "4e", 0, 0, 0.2886], ["Bi", "4e", 0, 0, 0.4332], ["Ti", "2a", 0, 0, 0], ["Ti", "4e", 0, 0, 0.128], ["O", "4c", 0, 0.5, 0], ["O", "4d", 0, 0.5, 0.25], ["O", "4e", 0, 0, 0.0598], ["O", "4e", 0, 0, 0.1822], ["O", "8g", 0, 0.5, 0.1156]], "relaxed_in": "r²SCAN", "starting_structure": "a calculated one from the Materials Project"}, "values": {"net_doping_per_cm3": [1e+18, 1e+19, 1e+20, 1e+21], "seebeck_coefficient_microvolt_per_K": {"300 K": [528, 329, 133, 19], "600 K": [588, 390, 193, 51], "900 K": [629, 431, 235, 90]}, "seebeck_coefficient_with_scattering_by_density_of_states_microvolt_per_K": {"300 K": [526, 328, 130, -36], "600 K": [583, 385, 187, -18], "900 K": [612, 414, 215, 8]}, "seebeck_coefficient_by_axis_microvolt_per_K": {"a": {"300 K": [528, 329, 133, 19], "600 K": [588, 390, 193, 51], "900 K": [629, 431, 235, 90]}, "c": {"300 K": [null, null, null, null], "600 K": [null, null, null, null], "900 K": [null, null, null, null]}}, "conductivity_over_relaxation_time_1e18_per_ohm_m_s": {"300 K": [0.02, 0.2, 2.0, 16], "600 K": [0.019, 0.19, 1.9, 16], "900 K": [0.019, 0.19, 1.8, 15]}, "conductivity_over_relaxation_time_by_axis_1e18_per_ohm_m_s": {"a": {"300 K": [0.03, 0.3, 2.9, 25], "600 K": [0.029, 0.29, 2.9, 23], "900 K": [0.028, 0.28, 2.7, 22]}, "c": {"300 K": [null, null, null, null], "600 K": [null, null, null, null], "900 K": [null, null, null, null]}}, "fermi_level_below_the_valence_band_top_eV": {"300 K": [-0.11, -0.05, 0.03, 0.37], "600 K": [-0.25, -0.13, 0.01, 0.33], "900 K": [-0.41, -0.23, -0.03, 0.3]}, "conductivity_mass_in_electron_masses": {"300 K": [1.4, 1.4, 1.4, 1.7], "600 K": [1.5, 1.5, 1.5, 1.8], "900 K": [1.5, 1.5, 1.5, 1.9]}, "seebeck_mass_in_electron_masses": {"300 K": [1.3, 1.3, 1.1, 0.65], "600 K": [1.0, 1.0, 0.97, 0.86], "900 K": [0.96, 0.95, 0.93, 1.1]}, "highest_power_factor_over_relaxation_time_1e10_W_per_m_K2_s": {"300 K": 3.6, "600 K": 7.2, "900 K": 12}, "doping_at_that_power_factor_per_cm3": {"300 K": 7e+19, "600 K": 1e+20, "900 K": 1e+21}, "seebeck_coefficient_at_that_power_factor_microvolt_per_K": {"300 K": 168, "600 K": 167, "900 K": 90}, "with_a_coefficient_of_at_least_100_microvolt_per_K": {"highest_power_factor_over_relaxation_time_1e10_W_per_m_K2_s": {"900 K": 12}, "doping_at_that_power_factor_per_cm3": {"900 K": 3e+20}, "seebeck_coefficient_at_that_power_factor_microvolt_per_K": {"900 K": 158}}, "gap_of_these_bands_eV": 2.37}, "ground_state": {"method": "r²SCAN", "program": "dft", "energy_above_hull_meV_per_atom": 58, "magnetic_order": "none"}, "notes_on_the_results": {"notes": ["The bands are r²SCAN's, corrected by a fit to HSE06's own levels at 48 k-points. Near the edges the fit misses a point that is left out of it by about 7 meV, on average.", "The bands have a gap of 2.37 eV, against a gap of 1.54 eV in r²SCAN with spin–orbit coupling.", "The sums count the calculated bands' states within 1.2 eV of the band edges, with BoltzTraP2's limit on the Fermi function's argument (fd._FD_XMAX) set to 60. For the second set, our script finds the mean squared velocity at each energy in bins of 0.005 meV, on up to eight randomly shifted k-meshes.", "BoltzTraP2 interpolated the bands from 354 k-points that symmetry leaves distinct, and misses further points near the edges by about 1 meV. The crystal's lattice planes lie up to 16.4 Å apart, so each k-point near a band edge was put on a line of 16 across the zone, at right angles to those planes. As a check, the sums were repeated with lines of half as many, and with a Fourier series that is smoother from one line to the next, each time with other random shifts. That changes the given tables of Seebeck coefficients and conductivities by 4% or less, with a coefficient's size taken as at least 86 μV/K and at most 500. Any that it changes by over 5%, or doesn't give, is null, as is an axis's coefficient wherever its conductivity is. So is any mass or power factor that rests on one, or itself changes by over 10%, or whose best doping isn't settled. The values along an axis are null wherever it conducts under 2% as well as the best, since the fit's errors of a few meV can exceed the bands' own dispersion along it.", "The values without an axis are for grains of all orientations side by side. It can conduct under 5% as well along c as it does at best, so the coefficient there is of little use.", "The highest power factor is sought among the dopings of 10¹⁷ to 10²¹ per cm³ that give the coefficient the carriers' own sign, and leave the Fermi level within 0.5 eV of the gap. At 900 K it is still rising at one of those limits. At 900 K its coefficient is under 100 μV/K in size, so the carriers' own conduction of heat would leave a poor thermoelectric.", "The remaining notes are on the crystal's structure and ground state.", "The crystal lies 58 meV per atom above another structure of this formula, one from the Materials Project in space group Pc."]}, "run_times": {"this_property": ["r²SCAN+SOC single point with band energies, 10 runs (19 atoms, 49 k-points): from 10 s (bands at 6 k-points) to 42 s (bands at 68 k-points) on 16 vCPUs, summing to 4.4 min.", "Gaussian-process model of a hybrid's correction to the bands, 4 runs: 1 to 2 s each on 4 vCPUs (AMD EPYC), summing to 5 s.", "HSE06+SOC single point with band energies, 6 runs (19 atoms, 25 k-points, light settings): from 69 s (bands at 6 k-points) to 1.7 min (bands at 9 k-points) on 32 vCPUs (AMD EPYC), summing to 7.9 min.", "BoltzTraP2, band interpolation and Boltzmann transport, 3 runs (19 atoms, 12 bands): from 20 s (196 irreducible k-points) to 33 s (354 irreducible k-points) on 4 vCPUs (AMD EPYC), summing to 86 s.", "Together these used 5.5 vCPU-hours."]}}